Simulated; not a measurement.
{"material": "YC₂ on AlGaSb₂(001)", "family": "metallic compounds on III–V and II–VI semiconductors", "design": {"semiconductor": "AlGaSb2", "face": "(001)", "contact": "YC2"}, "name": "YC₂ on AlGaSb₂(001)", "semiconductor": "AlGaSb2", "semiconductor_face": "(001)", "contact": "YC2", "contact_structure": "relaxed from COD 1532420", "contact_space_group": "I4/mmm", "spin": "none, so any magnetic order is left out", "terminating_element": null, "segregated_element": null, "method": "Periodic cells of alternating semiconductor and contact, each with two interfaces and its own orientation of the contact, which takes the strain. The learned potential PET-MAD chose each cell's endings and arrangement. Our DFT code then relaxed all but the semiconductor's middle in r²SCAN (PAW, 480 eV). A barrier joins r²SCAN's Fermi level to the bulk's HSE06 band edges through the electrostatic potential in that middle, with spin–orbit coupling in the valence edge. It and the interface energy are means of the cell's two interfaces. The interface energy is against the bulk semiconductor and the strained contact, whose strain energy is the learned potential's, at the chemical potentials given, which are in the middle of any range that is left free, and against the pure element for any added atoms. That with no reservoir has each cell at the potentials that favour it least, of those that the two crystals allow with the difference between the two mixed elements held as given. A relaxation has settled once its forces are under 0.12 eV/Å and the next step promises under 0.03 eV, or once they are under 0.35 eV/Å and two steps have gained under 0.03 eV.", "check_against_measurements": {"summary": "This method failed its comparison with measurements on such contacts. Against 47 published barriers of cleanly laid contacts on III–V crystals, nearly all pure metals and two on an antimony-covered face, it was 0.30 eV off (root mean square), and 0.19 eV too low on average. The difference between two contacts on one crystal was 0.22 eV off, which is worse than the 0.17 eV of predicting none, though the difference between two semiconductors under one metal did beat that. These compounds, the ordered alloys and interface energies are unchecked. So these values are this method's, and aren't known to be a real contact's.", "properties": {}}, "notes": ["every interface is clean and at 0 K; the search lets the outer 3 to 4 Å of each crystal mix, which for a reactive metal can take up most or all of the contact, as that may be only 11 Å thick", "the search is short and can miss the lowest arrangement, and the barriers have no image lowering or band bending", "the k-mesh is shifted to leave out the zone's centre, so states at a band's very edge aren't sampled; a negative barrier means that the Fermi level lies in the band, and its size is rough", "VASP supplied the band edges' small steps from the k-mesh to the true extrema, and the spin–orbit shift", "the two mixed elements' chemical potentials differ as the energies of formation of AlSb and GaSb do, or as nearly as the contact allows", "AlGaSb₂ is an ordered crystal, which stands for the alloy with equal parts", "a parent compound's calculated gap is 0.2 to 0.4 eV too narrow, so this crystal's is probably narrower than the real alloy's"], "caution": "Some of these results are doubtful; see the notes after them.", "electron_barrier_eV": 0.42, "hole_barrier_eV": 0.42, "hse06_band_gap_eV": 0.85, "interface_energy_J_per_m2": -0.28, "interface_energy_with_no_reservoir_J_per_m2": 0.38, "values_are": "means over the cells", "cells_without_a_result": 0, "barrier_standard_error_eV": 0.1, "barrier_standard_error_is": "from the 0.14 eV by which such a contact's cells usually scatter", "chemical_potentials_against_the_elements_eV": {"Al": -0.3, "Ga": -0.23, "Sb": -0.23, "Y": -0.67, "C": -0.34}, "cells": [{"contact_face": "(101)", "contact_strains_percent": [1.7, -5.9], "area_angstrom2": 114.0, "formula": "C72Al24Ga24Sb56Y47", "electron_barrier_eV": 0.49, "hole_barrier_eV": 0.35, "interface_energy_J_per_m2": -0.31, "rough_electron_barriers_at_the_semiconductors_upper_and_lower_faces_from_the_field_in_its_middle_eV": [0.66, 0.33], "k_mesh": [4, 2, 1], "largest_force_eV_per_angstrom": 0.083, "relaxation_settled": true, "thickest_mixed_layer_angstrom": 1.4, "contact_atoms": 119, "contact_atoms_over_3.6_angstrom_from_the_semiconductors": 97, "structure_from_the_learned_potential": {"lattice_angstrom": [[4.358, 8.716, 0.0], [-8.716, 8.716, 0.0], [2.97, -4.927, 42.419]], "species": ["Y", "Y", "Y", "Y", "Y", "Y", "Y", "Y", "Y", "C", "C", "C", "C", "C", "C", "C", "C", "C", "C", "C", "C", "C", "C", "C", "C", "C", "C", "Y", "Y", "Y", "Y", "Y", "Y", "Y", "Y", "Y", "Sb", "Sb", "Sb", "Sb", "Sb", "Sb", "Sb", "Al", "Y", "Al", "Al", "Al", "Al", "Al", "Sb", "Sb", "Sb", "Sb", "Sb", "Sb", "Ga", "Ga", "Ga", "Ga", "Ga", "Ga", "Sb", "Sb", "Sb", "Sb", "Sb", "Sb", "Al", "Al", "Al", "Al", "Al", "Al", "Sb", "Sb", "Sb", "Sb", "Sb", "Sb", "Ga", "Ga", "Ga", "Ga", "Ga", "Ga", "Sb", "Sb", "Sb", "Sb", "Sb", "Sb", "Al", "Al", "Al", "Al", "Al", "Al", "Sb", "Sb", "Sb", "Sb", "Sb", "Sb", "Ga", "Ga", "Ga", "Ga", "Ga", "Ga", "Sb", "Sb", "Sb", "Sb", "Sb", "Sb", "Al", "Al", "Al", "Al", "Al", "Al", "Sb", "Sb", "Sb", "Sb", "Sb", "Sb", "Ga", "Ga", "Ga", "Ga", "Ga", "Y", "Sb", "Sb", "Sb", "Sb", "Sb", "Sb", "Ga", "Sb", "Y", "Y", "Y", "Y", "Y", "Y", "Y", "Y", "Y", "C", "C", "C", "C", "C", "C", "C", "C", "C", "C", "C", "C", "C", "C", "C", "C", "C", "C", "Y", "Y", "Y", "Y", "Y", "Y", "Y", "Y", "Y", "C", "C", "C", "C", "C", "C", "C", "C", "C", "C", "C", "C", "C", "C", "C", "C", "C", "C", "Y", "Y", "Y", "Y", "Y", "Y", "Y", "Y", "Y", "C", "C", "C", "C", "C", "C", "C", "C", "C", "C", "C", "C", "C", "C", "C", "C", "C", "C"], "cartesian_positions_angstrom": [[-3.914, 5.461, -17.968], [-3.461, 9.372, -17.972], [-0.03, 10.32, -17.973], [-0.498, 6.379, -17.945], [-0.99, 2.517, -17.928], [-6.859, 8.374, -17.92], [-2.965, 13.225, -17.908], [2.863, 7.381, -17.9], [-6.332, 12.208, -17.891], [-1.246, 8.38, -16.826], [-0.807, 12.29, -16.773], [-1.742, 4.477, -16.762], [-4.646, 7.432, -16.767], [2.148, 9.36, -16.741], [-4.19, 11.304, -16.705], [1.666, 5.441, -16.685], [-7.572, 10.318, -16.685], [-3.678, 15.171, -16.671], [-1.653, 9.434, -16.156], [-5.058, 8.471, -16.081], [-2.14, 5.516, -16.059], [1.746, 10.398, -16.02], [-1.176, 13.313, -16.018], [1.279, 6.484, -15.978], [0.755, 2.607, -15.921], [-4.067, 16.182, -15.919], [-4.567, 12.302, -15.92], [0.526, 8.461, -15.039], [-2.812, 7.488, -15.05], [-3.41, 3.604, -15.025], [-2.383, 11.306, -14.995], [0.007, 4.56, -14.928], [-0.476, 0.676, -14.892], [-5.797, 10.325, -14.904], [-5.274, 14.232, -14.872], [-6.193, 6.542, -14.897], [-1.29, 9.396, -12.74], [-4.322, 8.627, -12.588], [-2.248, 13.373, -12.388], [2.005, 4.426, -12.372], [-7.321, 8.764, -12.38], [-2.007, 4.12, -12.388], [2.246, 8.523, -12.309], [-4.082, 5.854, -12.103], [-0.397, 6.612, -11.955], [-6.71, 10.944, -10.856], [-2.116, 11.124, -10.857], [2.148, 10.732, -10.745], [-6.718, 6.713, -10.668], [2.285, 6.443, -10.556], [-4.327, 6.54, -9.42], [-4.396, 10.888, -9.415], [-0.02, 10.953, -9.22], [-0.051, 2.194, -9.184], [-0.039, 6.556, -9.089], [-4.358, 15.226, -9.014], [-4.365, 4.446, -7.734], [-4.334, 8.728, -7.799], [-4.359, 12.945, -7.673], [-0.006, 0.047, -7.633], [-0.003, 4.359, -7.643], [0.001, 8.769, -7.663], [-2.179, 13.075, -6.152], [-6.537, 8.716, -6.152], [2.179, 4.358, -6.152], [2.179, 8.716, -6.152], [-2.179, 4.358, -6.152], [-2.179, 8.716, -6.152], [-2.179, 10.896, -4.608], [-6.537, 6.537, -4.608], [-6.537, 10.896, -4.608], [2.179, 6.537, -4.608], [-2.179, 2.179, -4.608], [-2.179, 6.537, -4.608], [0.0, 10.896, -3.064], [-4.358, 6.537, -3.064], [-4.358, 10.896, -3.064], [-4.358, 15.254, -3.064], [0.0, 2.179, -3.064], [0.0, 6.537, -3.064], [-4.358, 4.358, -1.532], [-4.358, 8.716, -1.532], [-4.358, 13.075, -1.532], [0.0, 0.0, -1.532], [0.0, 4.358, -1.532], [0.0, 8.716, -1.532], [-2.179, 13.075, 0.0], [-6.537, 8.716, 0.0], [2.179, 4.358, 0.0], [2.179, 8.716, 0.0], [-2.179, 4.358, 0.0], [-2.179, 8.716, 0.0], [-2.179, 10.896, 1.544], [-6.537, 6.537, 1.544], [-6.537, 10.896, 1.544], [2.179, 6.537, 1.544], [-2.179, 2.179, 1.544], [-2.179, 6.537, 1.544], [0.0, 10.896, 3.088], [-4.358, 6.537, 3.088], [-4.358, 10.896, 3.088], [-4.358, 15.254, 3.088], [0.0, 2.179, 3.088], [0.0, 6.537, 3.088], [-4.358, 4.358, 4.62], [-4.358, 8.716, 4.62], [-4.358, 13.075, 4.62], [0.0, 0.0, 4.62], [0.0, 4.358, 4.62], [0.0, 8.716, 4.62], [-2.179, 13.075, 6.152], [-6.537, 8.716, 6.152], [2.179, 4.358, 6.152], [2.179, 8.716, 6.152], [-2.179, 4.358, 6.152], [-2.179, 8.716, 6.152], [-2.23, 10.907, 7.692], [-6.422, 6.536, 7.76], [-6.56, 10.911, 7.672], [2.238, 6.54, 7.688], [-2.27, 2.167, 7.653], [-2.267, 6.519, 7.716], [-0.08, 2.195, 9.125], [0.005, 6.45, 9.142], [-4.413, 11.014, 9.204], [-0.048, 10.721, 9.24], [-4.299, 15.438, 9.26], [-4.32, 6.495, 9.447], [-4.49, 13.219, 10.72], [-0.212, 4.308, 10.672], [0.216, 8.515, 10.749], [-0.022, 12.81, 10.864], [0.041, 0.204, 10.849], [-3.882, 9.02, 11.418], [1.919, 4.292, 12.25], [-2.172, 4.045, 12.42], [2.257, 8.703, 12.414], [-6.718, 9.96, 12.471], [-2.1, 11.801, 12.497], [-1.456, 7.813, 12.684], [-3.403, 14.265, 12.705], [-5.409, 6.851, 12.799], [-4.439, 16.629, 14.7], [0.788, 7.035, 14.72], [0.286, 3.11, 14.731], [1.235, 10.874, 14.739], [-2.743, 6.086, 14.794], [-5.013, 12.805, 14.847], [-2.138, 9.888, 14.967], [-1.702, 13.73, 15.074], [-5.513, 8.927, 15.111], [-0.897, 1.151, 15.803], [-0.46, 5.074, 15.817], [2.969, 6.058, 15.871], [0.084, 8.929, 15.918], [-3.834, 4.053, 15.944], [-6.273, 10.928, 16.01], [-3.356, 7.968, 16.057], [-2.95, 11.772, 16.084], [-6.778, 6.976, 16.126], [-1.301, 2.156, 16.553], [-0.836, 6.065, 16.582], [2.578, 7.069, 16.6], [-6.693, 11.986, 16.652], [-0.319, 9.928, 16.67], [-4.198, 5.054, 16.722], [-7.178, 8.053, 16.746], [-3.334, 12.826, 16.769], [-3.726, 8.972, 16.821], [-2.033, 4.119, 17.824], [1.84, 9.015, 17.841], [1.312, 5.196, 17.862], [-7.896, 10.036, 17.877], [-1.536, 8.003, 17.896], [-4.028, 14.825, 17.916], [-1.085, 11.859, 17.934], [-4.519, 10.946, 17.973], [-4.945, 7.014, 17.967], [-2.747, 6.093, 19.22], [1.122, 10.971, 19.205], [0.616, 7.142, 19.206], [-5.717, 9.011, 19.272], [-1.831, 13.846, 19.259], [-2.285, 9.97, 19.261], [0.111, 3.277, 19.21], [3.984, 8.096, 19.227], [-5.252, 12.93, 19.26], [-3.174, 7.1, 19.899], [0.694, 11.972, 19.891], [0.215, 8.142, 19.909], [-6.128, 10.053, 19.905], [-2.247, 14.876, 19.908], [-2.725, 10.991, 19.909], [-0.28, 4.289, 19.899], [3.596, 9.124, 19.895], [-5.643, 13.97, 19.906], [-1.498, 2.368, 21.172], [2.368, 7.228, 21.176], [-6.837, 12.045, 21.18], [-4.407, 5.212, 21.182], [-0.526, 10.082, 21.196], [-1.017, 6.238, 21.184], [-7.316, 8.147, 21.185], [-3.451, 12.977, 21.186], [-3.917, 9.08, 21.192], [-2.248, 4.327, 22.455], [1.642, 9.195, 22.474], [1.159, 5.319, 22.461], [-5.135, 7.187, 22.457], [-1.281, 12.045, 22.46], [-1.761, 8.197, 22.479], [-8.032, 10.138, 22.472], [-4.167, 14.968, 22.457], [-4.657, 11.07, 22.468], [-2.665, 5.337, 23.132], [1.218, 10.203, 23.149], [0.739, 6.341, 23.117], [-5.532, 8.207, 23.129], [-1.684, 13.064, 23.13], [-2.168, 9.207, 23.16], [0.266, 2.453, 23.114], [-4.57, 16.0, 23.107], [-5.057, 12.105, 23.114]]}, "structure_relaxed_in_r2scan": {"lattice_angstrom": [[4.358, 8.716, 0.0], [-8.716, 8.716, 0.0], [2.968, -4.946, 42.379]], "species": ["Y", "Y", "Y", "Y", "Y", "Y", "Y", "Y", "Y", "C", "C", "C", "C", "C", "C", "C", "C", "C", "C", "C", "C", "C", "C", "C", "C", "C", "C", "Y", "Y", "Y", "Y", "Y", "Y", "Y", "Y", "Y", "Sb", "Sb", "Sb", "Sb", "Sb", "Sb", "Sb", "Al", "Y", "Al", "Al", "Al", "Al", "Al", "Sb", "Sb", "Sb", "Sb", "Sb", "Sb", "Ga", "Ga", "Ga", "Ga", "Ga", "Ga", "Sb", "Sb", "Sb", "Sb", "Sb", "Sb", "Al", "Al", "Al", "Al", "Al", "Al", "Sb", "Sb", "Sb", "Sb", "Sb", "Sb", "Ga", "Ga", "Ga", "Ga", "Ga", "Ga", "Sb", "Sb", "Sb", "Sb", "Sb", "Sb", "Al", "Al", "Al", "Al", "Al", "Al", "Sb", "Sb", "Sb", "Sb", "Sb", "Sb", "Ga", "Ga", "Ga", "Ga", "Ga", "Ga", "Sb", "Sb", "Sb", "Sb", "Sb", "Sb", "Al", "Al", "Al", "Al", "Al", "Al", "Sb", "Sb", "Sb", "Sb", "Sb", "Sb", "Ga", "Ga", "Ga", "Ga", "Ga", "Y", "Sb", "Sb", "Sb", "Sb", "Sb", "Sb", "Ga", "Sb", "Y", "Y", "Y", "Y", "Y", "Y", "Y", "Y", "Y", "C", "C", "C", "C", "C", "C", "C", "C", "C", "C", "C", "C", "C", "C", "C", "C", "C", "C", "Y", "Y", "Y", "Y", "Y", "Y", "Y", "Y", "Y", "C", "C", "C", "C", "C", "C", "C", "C", "C", "C", "C", "C", "C", "C", "C", "C", "C", "C", "Y", "Y", "Y", "Y", "Y", "Y", "Y", "Y", "Y", "C", "C", "C", "C", "C", "C", "C", "C", "C", "C", "C", "C", "C", "C", "C", "C", "C", "C"], "cartesian_positions_angstrom": [[-3.924, 5.476, -17.96], [-3.476, 9.375, -17.977], [-0.04, 10.325, -17.955], [-0.508, 6.38, -17.942], [-0.995, 2.514, -17.895], [-6.868, 8.379, -17.908], [-2.981, 13.213, -17.902], [2.859, 7.386, -17.88], [-6.341, 12.19, -17.864], [-1.237, 8.365, -16.815], [-0.826, 12.282, -16.739], [-1.748, 4.466, -16.734], [-4.629, 7.439, -16.743], [2.15, 9.348, -16.721], [-4.173, 11.29, -16.71], [1.671, 5.417, -16.665], [-7.563, 10.296, -16.671], [-3.665, 15.156, -16.674], [-1.671, 9.416, -16.164], [-5.063, 8.486, -16.087], [-2.142, 5.526, -16.065], [1.724, 10.394, -16.026], [-1.201, 13.32, -16.021], [1.296, 6.478, -15.991], [0.728, 2.589, -15.92], [-4.059, 16.164, -15.93], [-4.567, 12.293, -15.936], [0.548, 8.436, -15.021], [-2.802, 7.477, -15.013], [-3.416, 3.592, -14.993], [-2.406, 11.261, -14.962], [0.021, 4.517, -14.893], [-0.459, 0.648, -14.876], [-5.804, 10.331, -14.896], [-5.23, 14.193, -14.838], [-6.158, 6.55, -14.853], [-1.215, 9.416, -12.699], [-4.257, 8.727, -12.586], [-2.304, 13.359, -12.415], [2.006, 4.429, -12.362], [-7.284, 8.775, -12.398], [-2.025, 4.116, -12.388], [2.247, 8.52, -12.31], [-4.097, 5.862, -12.2], [-0.445, 6.611, -11.944], [-6.696, 10.947, -10.853], [-2.131, 11.124, -10.849], [2.144, 10.734, -10.744], [-6.739, 6.7, -10.693], [2.275, 6.442, -10.564], [-4.347, 6.528, -9.455], [-4.4, 10.893, -9.392], [-0.021, 10.958, -9.203], [-0.048, 2.19, -9.184], [-0.047, 6.561, -9.074], [-4.371, 15.236, -9.021], [-4.365, 4.45, -7.729], [-4.338, 8.714, -7.803], [-4.358, 12.96, -7.666], [-0.005, 0.05, -7.626], [0.0, 4.352, -7.642], [0.003, 8.775, -7.658], [-2.179, 13.075, -6.152], [-6.537, 8.716, -6.152], [2.179, 4.358, -6.152], [2.179, 8.716, -6.152], [-2.179, 4.358, -6.152], [-2.179, 8.716, -6.152], [-2.179, 10.896, -4.608], [-6.537, 6.537, -4.608], [-6.537, 10.896, -4.608], [2.179, 6.537, -4.608], [-2.179, 2.179, -4.608], [-2.179, 6.537, -4.608], [0.0, 10.896, -3.064], [-4.358, 6.537, -3.064], [-4.358, 10.896, -3.064], [-4.358, 15.254, -3.064], [0.0, 2.179, -3.064], [0.0, 6.537, -3.064], [-4.358, 4.358, -1.532], [-4.358, 8.716, -1.532], [-4.358, 13.075, -1.532], [0.0, 0.0, -1.532], [0.0, 4.358, -1.532], [0.0, 8.716, -1.532], [-2.179, 13.075, 0.0], [-6.537, 8.716, 0.0], [2.179, 4.358, 0.0], [2.179, 8.716, 0.0], [-2.179, 4.358, 0.0], [-2.179, 8.716, 0.0], [-2.179, 10.896, 1.544], [-6.537, 6.537, 1.544], [-6.537, 10.896, 1.544], [2.179, 6.537, 1.544], [-2.179, 2.179, 1.544], [-2.179, 6.537, 1.544], [0.0, 10.896, 3.088], [-4.358, 6.537, 3.088], [-4.358, 10.896, 3.088], [-4.358, 15.254, 3.088], [0.0, 2.179, 3.088], [0.0, 6.537, 3.088], [-4.358, 4.358, 4.62], [-4.358, 8.716, 4.62], [-4.358, 13.075, 4.62], [0.0, 0.0, 4.62], [0.0, 4.358, 4.62], [0.0, 8.716, 4.62], [-2.179, 13.075, 6.152], [-6.537, 8.716, 6.152], [2.179, 4.358, 6.152], [2.179, 8.716, 6.152], [-2.179, 4.358, 6.152], [-2.179, 8.716, 6.152], [-2.235, 10.906, 7.697], [-6.435, 6.534, 7.757], [-6.535, 10.912, 7.684], [2.225, 6.545, 7.673], [-2.247, 2.165, 7.659], [-2.276, 6.518, 7.714], [-0.062, 2.2, 9.145], [0.004, 6.455, 9.13], [-4.399, 11.053, 9.238], [-0.033, 10.721, 9.229], [-4.327, 15.447, 9.233], [-4.331, 6.508, 9.447], [-4.479, 13.273, 10.751], [-0.228, 4.328, 10.668], [0.222, 8.515, 10.731], [-0.037, 12.813, 10.848], [0.048, 0.184, 10.841], [-3.946, 9.036, 11.428], [1.893, 4.293, 12.249], [-2.191, 4.073, 12.4], [2.264, 8.725, 12.416], [-6.745, 9.984, 12.515], [-2.058, 11.754, 12.536], [-1.458, 7.879, 12.678], [-3.382, 14.238, 12.747], [-5.387, 6.868, 12.855], [-4.437, 16.652, 14.694], [0.776, 7.066, 14.722], [0.283, 3.134, 14.736], [1.21, 10.895, 14.715], [-2.75, 6.106, 14.809], [-5.015, 12.796, 14.835], [-2.146, 9.871, 15.005], [-1.693, 13.745, 15.094], [-5.523, 8.929, 15.139], [-0.892, 1.165, 15.812], [-0.458, 5.089, 15.828], [2.969, 6.049, 15.877], [0.091, 8.925, 15.949], [-3.82, 4.053, 15.961], [-6.259, 10.92, 16.039], [-3.336, 7.957, 16.101], [-2.936, 11.78, 16.115], [-6.767, 6.972, 16.165], [-1.312, 2.178, 16.541], [-0.833, 6.075, 16.595], [2.579, 7.072, 16.585], [-6.688, 11.997, 16.652], [-0.316, 9.933, 16.689], [-4.201, 5.048, 16.733], [-7.194, 8.051, 16.764], [-3.328, 12.83, 16.786], [-3.725, 8.967, 16.85], [-2.028, 4.125, 17.831], [1.853, 9.022, 17.832], [1.312, 5.193, 17.864], [-7.882, 10.049, 17.869], [-1.527, 8.007, 17.927], [-4.029, 14.833, 17.933], [-1.077, 11.853, 17.969], [-4.516, 10.936, 17.99], [-4.929, 7.015, 17.99], [-2.749, 6.078, 19.225], [1.122, 10.954, 19.202], [0.628, 7.13, 19.212], [-5.715, 8.999, 19.276], [-1.827, 13.834, 19.269], [-2.283, 9.956, 19.274], [0.106, 3.263, 19.205], [3.983, 8.09, 19.229], [-5.249, 12.915, 19.262], [-3.168, 7.091, 19.91], [0.698, 11.955, 19.895], [0.227, 8.14, 19.907], [-6.128, 10.044, 19.906], [-2.24, 14.871, 19.914], [-2.719, 10.985, 19.919], [-0.281, 4.282, 19.89], [3.596, 9.124, 19.887], [-5.64, 13.961, 19.904], [-1.502, 2.366, 21.159], [2.362, 7.217, 21.157], [-6.843, 12.039, 21.164], [-4.401, 5.205, 21.172], [-0.524, 10.068, 21.194], [-1.014, 6.236, 21.163], [-7.32, 8.143, 21.181], [-3.452, 12.97, 21.18], [-3.916, 9.07, 21.19], [-2.246, 4.32, 22.435], [1.642, 9.181, 22.459], [1.155, 5.306, 22.442], [-5.136, 7.168, 22.452], [-1.278, 12.033, 22.457], [-1.76, 8.182, 22.47], [-8.036, 10.124, 22.461], [-4.169, 14.958, 22.457], [-4.656, 11.058, 22.468], [-2.663, 5.334, 23.107], [1.227, 10.195, 23.133], [0.742, 6.334, 23.095], [-5.538, 8.192, 23.113], [-1.683, 13.061, 23.113], [-2.173, 9.189, 23.153], [0.264, 2.449, 23.094], [-4.582, 15.994, 23.097], [-5.06, 12.104, 23.099]]}}, {"contact_face": "(101)", "contact_strains_percent": [-4.2, -6.3], "area_angstrom2": 95.0, "formula": "C64Al20Ga20Sb46Y42", "electron_barrier_eV": 0.35, "hole_barrier_eV": 0.49, "interface_energy_J_per_m2": -0.26, "k_mesh": [4, 4, 1], "largest_force_eV_per_angstrom": 0.09, "relaxation_settled": true, "thickest_mixed_layer_angstrom": 1.1, "contact_atoms": 106, "contact_atoms_over_3.6_angstrom_from_the_semiconductors": 86, "structure_from_the_learned_potential": {"lattice_angstrom": [[4.358, 8.716, 0.0], [-8.716, 4.358, 0.0], [-0.622, 0.12, 43.123]], "species": ["C", "C", "C", "C", "C", "C", "C", "C", "C", "C", "C", "C", "C", "C", "C", "C", "Y", "Y", "Y", "Y", "Y", "Y", "Y", "Y", "Sb", "Sb", "Sb", "Sb", "Sb", "Sb", "Al", "Al", "Al", "Al", "Al", "Sb", "Sb", "Sb", "Sb", "Sb", "Ga", "Ga", "Ga", "Ga", "Ga", "Sb", "Sb", "Sb", "Sb", "Sb", "Al", "Al", "Al", "Al", "Al", "Sb", "Sb", "Sb", "Sb", "Sb", "Ga", "Ga", "Ga", "Ga", "Ga", "Sb", "Sb", "Sb", "Sb", "Sb", "Al", "Al", "Al", "Al", "Al", "Sb", "Sb", "Sb", "Sb", "Sb", "Ga", "Ga", "Ga", "Ga", "Ga", "Sb", "Sb", "Sb", "Sb", "Sb", "Al", "Al", "Al", "Al", "Al", "Sb", "Sb", "Sb", "Sb", "Sb", "Ga", "Ga", "Ga", "Ga", "Y", "Y", "Sb", "Sb", "Ga", "Sb", "Sb", "Sb", "Y", "Y", "Y", "Y", "Y", "Y", "Y", "Y", "C", "C", "C", "C", "C", "C", "C", "C", "C", "C", "C", "C", "C", "C", "C", "C", "Y", "Y", "Y", "Y", "Y", "Y", "Y", "Y", "C", "C", "C", "C", "C", "C", "C", "C", "C", "C", "C", "C", "C", "C", "C", "C", "Y", "Y", "Y", "Y", "Y", "Y", "Y", "Y", "C", "C", "C", "C", "C", "C", "C", "C", "C", "C", "C", "C", "C", "C", "C", "C", "Y", "Y", "Y", "Y", "Y", "Y", "Y", "Y"], "cartesian_positions_angstrom": [[-6.098, 8.665, -16.798], [-3.409, 5.916, -16.758], [-0.679, 3.213, -16.752], [-0.139, 7.042, -16.73], [-6.668, 4.819, -16.726], [-3.905, 2.084, -16.708], [-2.833, 9.822, -16.688], [3.129, 8.136, -16.71], [2.283, 5.321, -16.024], [-1.038, 4.231, -16.012], [-3.75, 6.924, -15.982], [2.791, 9.15, -15.963], [-7.014, 5.824, -15.952], [-0.471, 8.039, -15.934], [-4.225, 3.08, -15.914], [-3.165, 10.814, -15.877], [1.124, 3.457, -14.948], [-4.346, 8.854, -14.921], [-4.899, 5.016, -14.884], [-1.681, 6.131, -14.84], [1.569, 7.142, -14.833], [-1.083, 9.933, -14.794], [-3.855, 12.726, -14.765], [-2.141, 2.358, -14.768], [0.034, 5.073, -12.598], [2.513, 8.823, -12.447], [-2.521, 8.594, -12.344], [-3.033, 4.371, -12.329], [-6.279, 4.234, -12.23], [-5.87, 8.604, -12.24], [2.174, 6.591, -10.895], [-2.251, 2.192, -10.826], [-2.24, 6.477, -10.755], [-2.212, 10.76, -10.744], [-6.435, 6.452, -10.694], [-0.016, 2.248, -9.314], [0.007, 6.565, -9.268], [-4.401, 10.937, -9.236], [-0.018, 10.802, -9.213], [-4.336, 6.521, -9.096], [-4.359, 4.296, -7.676], [-4.365, 8.766, -7.678], [-0.004, 0.054, -7.722], [0.008, 4.384, -7.712], [0.002, 8.673, -7.655], [-6.537, 4.358, -6.152], [2.179, 4.358, -6.152], [2.179, 8.716, -6.152], [-2.179, 4.358, -6.152], [-2.179, 8.716, -6.152], [-2.179, 10.896, -4.608], [-6.537, 6.537, -4.608], [2.179, 6.537, -4.608], [-2.179, 2.179, -4.608], [-2.179, 6.537, -4.608], [-4.358, 2.179, -3.064], [-4.358, 6.537, -3.064], [-4.358, 10.896, -3.064], [0.0, 2.179, -3.064], [0.0, 6.537, -3.064], [-4.358, 4.358, -1.532], [-4.358, 8.716, -1.532], [0.0, 0.0, -1.532], [0.0, 4.358, -1.532], [0.0, 8.716, -1.532], [-6.537, 4.358, 0.0], [2.179, 4.358, 0.0], [2.179, 8.716, 0.0], [-2.179, 4.358, 0.0], [-2.179, 8.716, 0.0], [-2.179, 10.896, 1.544], [-6.537, 6.537, 1.544], [2.179, 6.537, 1.544], [-2.179, 2.179, 1.544], [-2.179, 6.537, 1.544], [-4.358, 2.179, 3.088], [-4.358, 6.537, 3.088], [-4.358, 10.896, 3.088], [0.0, 2.179, 3.088], [0.0, 6.537, 3.088], [-4.358, 4.358, 4.62], [-4.358, 8.716, 4.62], [0.0, 0.0, 4.62], [0.0, 4.358, 4.62], [0.0, 8.716, 4.62], [-6.537, 4.358, 6.152], [2.179, 4.358, 6.152], [2.179, 8.716, 6.152], [-2.179, 4.358, 6.152], [-2.179, 8.716, 6.152], [-2.157, 10.896, 7.686], [-6.502, 6.53, 7.634], [2.066, 6.55, 7.75], [-2.208, 2.175, 7.627], [-2.154, 6.544, 7.75], [0.049, 10.79, 9.171], [0.018, 2.224, 9.088], [-4.391, 10.848, 9.194], [-4.398, 6.331, 9.257], [-0.068, 6.777, 9.454], [0.012, 4.338, 10.606], [-4.6, 8.485, 10.667], [-4.131, 4.166, 10.815], [-8.284, 4.655, 10.832], [-0.313, 9.182, 11.691], [-4.357, 11.016, 12.226], [2.001, 4.504, 12.436], [-1.972, 4.224, 12.447], [-0.322, 6.361, 12.528], [2.54, 9.114, 12.747], [-5.774, 3.356, 12.759], [-3.026, 8.265, 12.839], [-2.862, 2.455, 14.948], [1.106, 7.366, 14.974], [0.401, 3.6, 15.019], [-2.221, 6.293, 15.066], [-1.816, 10.131, 15.159], [-5.019, 8.985, 15.169], [-5.534, 5.202, 15.182], [-4.429, 12.897, 15.241], [0.357, 9.269, 16.142], [-3.438, 4.381, 16.167], [-0.146, 5.513, 16.177], [-6.258, 7.12, 16.209], [-0.778, 1.762, 16.223], [3.1, 6.573, 16.238], [-2.915, 8.152, 16.299], [-2.351, 12.038, 16.322], [0.032, 10.245, 16.954], [-0.484, 6.501, 16.969], [-1.12, 2.766, 16.982], [-3.768, 5.36, 16.984], [2.759, 7.602, 16.988], [-6.578, 8.122, 16.996], [-3.26, 9.173, 17.042], [-7.05, 4.351, 17.067], [-4.469, 7.304, 18.254], [-4.967, 3.499, 18.252], [-1.167, 8.42, 18.265], [1.565, 5.727, 18.228], [-7.74, 6.287, 18.259], [-3.892, 11.159, 18.268], [-1.719, 4.674, 18.266], [2.1, 9.539, 18.222], [-5.1, 9.286, 19.628], [-5.637, 5.464, 19.635], [-1.814, 10.395, 19.633], [0.91, 7.679, 19.624], [0.341, 3.887, 19.638], [4.15, 8.776, 19.639], [-2.385, 6.613, 19.637], [-2.909, 2.775, 19.626], [-5.421, 10.291, 20.361], [-5.984, 6.467, 20.36], [-2.16, 11.389, 20.37], [0.572, 8.67, 20.366], [0.011, 4.884, 20.375], [-0.539, 1.064, 20.368], [-2.721, 7.604, 20.382], [-3.24, 3.768, 20.371], [-3.909, 5.728, 21.694], [-0.084, 10.624, 21.692], [-0.638, 6.833, 21.698], [-6.628, 8.441, 21.679], [-7.177, 4.634, 21.694], [-3.361, 9.55, 21.707], [-1.186, 3.023, 21.704], [2.642, 7.899, 21.684], [-4.568, 7.693, 23.02], [-5.101, 3.865, 23.012], [-1.29, 8.789, 23.021], [1.448, 6.05, 23.006], [0.886, 2.248, 23.015], [-4.008, 11.514, 23.023], [-1.85, 5.0, 23.029], [1.988, 9.859, 23.015], [-4.884, 8.696, 23.757], [-5.444, 4.863, 23.744], [-1.627, 9.779, 23.766], [1.115, 7.045, 23.747], [0.544, 3.25, 23.744], [-4.342, 12.51, 23.763], [-2.188, 5.999, 23.763], [-2.71, 2.14, 23.749], [-3.377, 4.098, 25.129], [0.442, 8.998, 25.124], [-0.103, 5.226, 25.118], [-6.095, 6.823, 25.126], [-2.258, 11.732, 25.159], [-2.841, 7.964, 25.18], [-0.63, 1.387, 25.133], [-5.528, 10.663, 25.141]]}, "structure_relaxed_in_r2scan": {"lattice_angstrom": [[4.358, 8.716, 0.0], [-8.716, 4.358, 0.0], [-0.624, 0.112, 43.084]], "species": ["C", "C", "C", "C", "C", "C", "C", "C", "C", "C", "C", "C", "C", "C", "C", "C", "Y", "Y", "Y", "Y", "Y", "Y", "Y", "Y", "Sb", "Sb", "Sb", "Sb", "Sb", "Sb", "Al", "Al", "Al", "Al", "Al", "Sb", "Sb", "Sb", "Sb", "Sb", "Ga", "Ga", "Ga", "Ga", "Ga", "Sb", "Sb", "Sb", "Sb", "Sb", "Al", "Al", "Al", "Al", "Al", "Sb", "Sb", "Sb", "Sb", "Sb", "Ga", "Ga", "Ga", "Ga", "Ga", "Sb", "Sb", "Sb", "Sb", "Sb", "Al", "Al", "Al", "Al", "Al", "Sb", "Sb", "Sb", "Sb", "Sb", "Ga", "Ga", "Ga", "Ga", "Ga", "Sb", "Sb", "Sb", "Sb", "Sb", "Al", "Al", "Al", "Al", "Al", "Sb", "Sb", "Sb", "Sb", "Sb", "Ga", "Ga", "Ga", "Ga", "Y", "Y", "Sb", "Sb", "Ga", "Sb", "Sb", "Sb", "Y", "Y", "Y", "Y", "Y", "Y", "Y", "Y", "C", "C", "C", "C", "C", "C", "C", "C", "C", "C", "C", "C", "C", "C", "C", "C", "Y", "Y", "Y", "Y", "Y", "Y", "Y", "Y", "C", "C", "C", "C", "C", "C", "C", "C", "C", "C", "C", "C", "C", "C", "C", "C", "Y", "Y", "Y", "Y", "Y", "Y", "Y", "Y", "C", "C", "C", "C", "C", "C", "C", "C", "C", "C", "C", "C", "C", "C", "C", "C", "Y", "Y", "Y", "Y", "Y", "Y", "Y", "Y"], "cartesian_positions_angstrom": [[-6.096, 8.655, -16.796], [-3.402, 5.906, -16.766], [-0.662, 3.221, -16.758], [-0.132, 7.029, -16.745], [-6.646, 4.82, -16.714], [-3.9, 2.077, -16.731], [-2.816, 9.788, -16.676], [3.136, 8.134, -16.709], [2.276, 5.318, -16.037], [-1.017, 4.245, -16.026], [-3.743, 6.922, -15.994], [2.788, 9.161, -15.975], [-7.002, 5.84, -15.958], [-0.456, 8.022, -15.936], [-4.211, 3.072, -15.93], [-3.149, 10.803, -15.887], [1.126, 3.449, -14.927], [-4.33, 8.828, -14.915], [-4.877, 4.984, -14.888], [-1.679, 6.118, -14.846], [1.576, 7.145, -14.839], [-1.055, 9.907, -14.779], [-3.849, 12.703, -14.792], [-2.139, 2.344, -14.767], [0.006, 5.013, -12.585], [2.423, 8.81, -12.446], [-2.511, 8.606, -12.335], [-3.078, 4.365, -12.331], [-6.316, 4.247, -12.231], [-5.862, 8.615, -12.252], [2.169, 6.57, -10.883], [-2.253, 2.186, -10.829], [-2.229, 6.462, -10.778], [-2.204, 10.76, -10.735], [-6.438, 6.465, -10.693], [-0.02, 2.256, -9.306], [0.002, 6.566, -9.257], [-4.397, 10.941, -9.229], [-0.015, 10.814, -9.199], [-4.324, 6.523, -9.103], [-4.357, 4.306, -7.67], [-4.364, 8.764, -7.674], [-0.004, 0.059, -7.718], [0.007, 4.39, -7.704], [-0.001, 8.672, -7.652], [-6.537, 4.358, -6.152], [2.179, 4.358, -6.152], [2.179, 8.716, -6.152], [-2.179, 4.358, -6.152], [-2.179, 8.716, -6.152], [-2.179, 10.896, -4.608], [-6.537, 6.537, -4.608], [2.179, 6.537, -4.608], [-2.179, 2.179, -4.608], [-2.179, 6.537, -4.608], [-4.358, 2.179, -3.064], [-4.358, 6.537, -3.064], [-4.358, 10.896, -3.064], [0.0, 2.179, -3.064], [0.0, 6.537, -3.064], [-4.358, 4.358, -1.532], [-4.358, 8.716, -1.532], [0.0, 0.0, -1.532], [0.0, 4.358, -1.532], [0.0, 8.716, -1.532], [-6.537, 4.358, 0.0], [2.179, 4.358, 0.0], [2.179, 8.716, 0.0], [-2.179, 4.358, 0.0], [-2.179, 8.716, 0.0], [-2.179, 10.896, 1.544], [-6.537, 6.537, 1.544], [2.179, 6.537, 1.544], [-2.179, 2.179, 1.544], [-2.179, 6.537, 1.544], [-4.358, 2.179, 3.088], [-4.358, 6.537, 3.088], [-4.358, 10.896, 3.088], [0.0, 2.179, 3.088], [0.0, 6.537, 3.088], [-4.358, 4.358, 4.62], [-4.358, 8.716, 4.62], [0.0, 0.0, 4.62], [0.0, 4.358, 4.62], [0.0, 8.716, 4.62], [-6.537, 4.358, 6.152], [2.179, 4.358, 6.152], [2.179, 8.716, 6.152], [-2.179, 4.358, 6.152], [-2.179, 8.716, 6.152], [-2.165, 10.9, 7.704], [-6.531, 6.531, 7.644], [2.052, 6.541, 7.742], [-2.201, 2.179, 7.645], [-2.137, 6.54, 7.75], [0.046, 10.828, 9.188], [0.008, 2.243, 9.136], [-4.415, 10.86, 9.18], [-4.403, 6.358, 9.24], [-0.06, 6.784, 9.444], [-0.016, 4.391, 10.649], [-4.613, 8.518, 10.642], [-4.144, 4.211, 10.828], [-8.299, 4.654, 10.848], [-0.279, 9.184, 11.699], [-4.332, 11.019, 12.244], [2.014, 4.55, 12.456], [-1.986, 4.261, 12.468], [-0.347, 6.396, 12.629], [2.546, 9.071, 12.755], [-5.801, 3.376, 12.761], [-3.016, 8.247, 12.819], [-2.855, 2.455, 14.965], [1.091, 7.389, 15.015], [0.39, 3.63, 15.039], [-2.23, 6.286, 15.099], [-1.803, 10.139, 15.148], [-5.024, 8.968, 15.158], [-5.514, 5.195, 15.178], [-4.417, 12.906, 15.243], [0.352, 9.278, 16.179], [-3.437, 4.374, 16.191], [-0.146, 5.508, 16.219], [-6.232, 7.1, 16.227], [-0.777, 1.746, 16.224], [3.103, 6.54, 16.26], [-2.914, 8.16, 16.315], [-2.326, 12.026, 16.351], [0.024, 10.263, 16.982], [-0.487, 6.503, 17.004], [-1.106, 2.758, 16.995], [-3.767, 5.356, 17.012], [2.786, 7.585, 16.998], [-6.574, 8.11, 17.004], [-3.256, 9.186, 17.053], [-7.036, 4.345, 17.082], [-4.473, 7.3, 18.249], [-4.958, 3.511, 18.269], [-1.166, 8.43, 18.271], [1.566, 5.715, 18.213], [-7.746, 6.288, 18.247], [-3.884, 11.158, 18.285], [-1.708, 4.666, 18.252], [2.11, 9.544, 18.199], [-5.098, 9.272, 19.639], [-5.636, 5.46, 19.645], [-1.81, 10.384, 19.652], [0.918, 7.672, 19.626], [0.344, 3.876, 19.649], [4.156, 8.767, 19.646], [-2.374, 6.603, 19.647], [-2.892, 2.759, 19.644], [-5.411, 10.289, 20.357], [-5.988, 6.472, 20.357], [-2.156, 11.388, 20.378], [0.579, 8.67, 20.358], [0.016, 4.879, 20.377], [-0.526, 1.06, 20.37], [-2.716, 7.6, 20.382], [-3.238, 3.761, 20.37], [-3.906, 5.724, 21.674], [-0.079, 10.618, 21.683], [-0.631, 6.834, 21.681], [-6.63, 8.436, 21.669], [-7.172, 4.632, 21.689], [-3.353, 9.541, 21.703], [-1.18, 3.014, 21.693], [2.645, 7.898, 21.672], [-4.569, 7.684, 23.001], [-5.095, 3.853, 22.995], [-1.282, 8.776, 23.007], [1.457, 6.038, 22.989], [0.892, 2.23, 23.002], [-4.007, 11.499, 23.01], [-1.843, 4.984, 23.006], [1.997, 9.844, 22.998], [-4.873, 8.696, 23.729], [-5.442, 4.856, 23.714], [-1.626, 9.772, 23.739], [1.126, 7.046, 23.713], [0.549, 3.244, 23.713], [-4.338, 12.503, 23.737], [-2.188, 5.994, 23.72], [-2.701, 2.133, 23.72], [-3.383, 4.079, 25.106], [0.446, 8.988, 25.108], [-0.097, 5.213, 25.077], [-6.084, 6.808, 25.104], [-2.257, 11.717, 25.163], [-2.837, 7.942, 25.163], [-0.616, 1.374, 25.119], [-5.51, 10.654, 25.134]]}}], "notes_on_the_results": {"notes": ["in cells 1 and 2 the two interfaces together are rich in the semiconductor's anions, as the search could choose among a face's endings and add atoms; a real contact with fewer to draw on could have another barrier", "a negative interface energy may mean that the two crystals gain by reacting, or may come from where a free chemical potential was put in its range. The barrier is that of the arrangements found, and another search could give a different one", "the search could add or remove atoms at the chemical potentials given, as if from a reservoir, and the interface energy includes what that gained; had the two crystals been their only source, with pure elements left over or the alloy's proportions shifted, the same cells would give 0.38 J/m², or less if those elements reacted in turn", "along (001) this ordered alloy is a stack of pure planes, and the search tried only three of each face's four endings, so which parent compound's layer meets the contact, and a surplus of up to a plane, may come from that limit or from only a slight preference"]}, "run_times": ["structure search with the learned potential PET-MAD, 8 runs (145 to 223 atoms): 686 to 1,234 s each on 16 vCPUs (AMD EPYC, Intel Xeon).", "r²SCAN relaxation in our DFT code (223 atoms): 180 s on 60 vCPUs (AMD EPYC).", "r²SCAN single point in our DFT code (223 atoms): 634 s on 60 vCPUs (AMD EPYC).", "r²SCAN relaxation in our DFT code (192 atoms): 224 s on 16 vCPUs (AMD EPYC).", "r²SCAN single point in our DFT code (192 atoms): 297 s on 60 vCPUs (AMD EPYC)."]}